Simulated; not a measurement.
{"series": "Loss of Br from AsBrₙ as a radical, in the gas", "what_changes": "the number of ligands, n", "about": "These values are gathered from the members' own records, and the series may have further members that aren't given here. A pair of members is compared in the methods that have both. The methods disagree on it if two put it in opposite orders, each by more than any stated margin, and it's otherwise too close to tell if one is within that margin. Signs are counted likewise. A percentage is null where the mean size is within the margin. Agreement between methods doesn't show that they're right.", "quantities": [{"quantity": "the reaction's enthalpy at 298 K, in kJ/mol", "methods_and_checks": ["Single points, in Gaussian bases, on PBE0-D3(BJ) structures, with shared vibrational and spin–orbit terms. CCSD(T) is in a triple-zeta basis, with MP2's correction to quadruple zeta. A member may never have been made. The check that follows covers only the members that are marked as within it. On 36 measured main-group bond enthalpies (nearly all to H, halogens or alkyls, and none of them to Ga or In), ωB97M-V is off by a mean of 10 kJ/mol (3.1%), and passes the marks that were set beforehand."], "members": [{"member": "AsBr3", "note": "It's within the check.", "ωB97M-V": 233.6, "PBE0-D3(BJ)": 247.8, "r²SCAN-D4": 249.0, "ωB97M(2)": 245.7, "CCSD(T)": 239.8}, {"member": "AsBr2", "note": "It's within the check.", "ωB97M-V": 242.3, "PBE0-D3(BJ)": 258.4, "r²SCAN-D4": 261.3, "ωB97M(2)": 250.7, "CCSD(T)": 242.4}, {"member": "AsBr", "note": "It's within the check.", "ωB97M-V": 248.1, "PBE0-D3(BJ)": 265.1, "r²SCAN-D4": 271.2, "ωB97M(2)": 251.4, "CCSD(T)": 240.0}], "agreement": {"margin": 4.0, "all methods": {"on_each_member's_sign": {"agree": 3, "disagree": 0}, "on_each_pair's_order": {"agree": 0, "disagree": 0, "too_close_to_tell": 3}}, "PBE0-D3(BJ) against ωB97M-V": {"on_each_member's_sign": {"agree": 3, "disagree": 0}, "on_each_pair's_order": {"agree": 3, "disagree": 0}, "mean_difference": 15.8, "mean_absolute_difference_as_percent_of_the_mean_size": 6.5, "mean_absolute_difference_in_changes_between_members_as_percent_of_their_mean_size": 19.3}, "r²SCAN-D4 against ωB97M-V": {"on_each_member's_sign": {"agree": 3, "disagree": 0}, "on_each_pair's_order": {"agree": 3, "disagree": 0}, "mean_difference": 19.2, "mean_absolute_difference_as_percent_of_the_mean_size": 7.9, "mean_absolute_difference_in_changes_between_members_as_percent_of_their_mean_size": 53.1}, "ωB97M(2) against ωB97M-V": {"on_each_member's_sign": {"agree": 3, "disagree": 0}, "on_each_pair's_order": {"agree": 2, "disagree": 0, "too_close_to_tell": 1}, "mean_difference": 7.93, "mean_absolute_difference_as_percent_of_the_mean_size": 3.3, "mean_absolute_difference_in_changes_between_members_as_percent_of_their_mean_size": 60.7}, "CCSD(T) against ωB97M-V": {"on_each_member's_sign": {"agree": 3, "disagree": 0}, "on_each_pair's_order": {"agree": 0, "disagree": 0, "too_close_to_tell": 3}, "mean_difference": -0.6, "mean_absolute_difference_as_percent_of_the_mean_size": 2.0, "mean_absolute_difference_in_changes_between_members_as_percent_of_their_mean_size": 98.6}}}, {"quantity": "the length of the bond that breaks, in Å", "methods_and_checks": ["Relaxed in PBE0-D3(BJ), in the DFT code. On 33 measured gas-phase bond lengths, PBE0-D3(BJ) is off by a mean of 0.009 Å (0.5%), and passes the marks that were set beforehand."], "members": [{"member": "AsBr3", "PBE0-D3(BJ)": 2.331}, {"member": "AsBr2", "PBE0-D3(BJ)": 2.313}, {"member": "AsBr", "PBE0-D3(BJ)": 2.292}]}]}